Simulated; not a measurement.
{"formula": "Hf2N2S", "space_group": "Immm", "property": "electronic permittivity and Born charges", "method": {"name": "HSE06 perturbation theory, with the ions held, on the structure from r²SCAN", "program": "dft", "known_error": "In our tests of HSE06 on 19 crystals without moments, the electronic permittivity was typically 2% from the measured one, and at worst 35% too low."}, "notes": ["The indices and the reflectance, at normal incidence, hold well below the gap and above the vibrations, and the polarisability is by Clausius and Mossotti's relation. A single permittivity is a mean over directions, and the single index and the reflectance follow from the mean electronic permittivity. The principal indices are listed lowest first, and the birefringence is their spread.", "Tensors have x along a and y in the plane of a and b, and a Born tensor is that of the atom at its site's listed position, with a row for each direction of the field.", "The structure's stability wasn't tested in HSE06.", "The values leave out spin–orbit coupling.", "The remaining notes are on the crystal's structure and ground state.", "A real form can lie above another if it is made at high pressure or temperature. DFT can also misrank two forms, as r²SCAN puts rutile above anatase, and hcp Co above bcc.", "The gap in r²SCAN is typically 20 to 30% too narrow, by our tests."], "caution": "The crystal's structure or ground state is in some doubt; see the notes after the results.", "structure": {"cell": {"a": 3.504, "b": 4.13, "c": 11.454}, "sites": [["Hf", "4i", 0, 0, 0.174], ["N", "4j", 0.5, 0, 0.2786], ["S", "2b", 0, 0.5, 0.5]], "relaxed_in": "r²SCAN", "starting_structure": "a calculated one from the Materials Project"}, "values": {"electronic_permittivity": 6.58, "refractive_index": 2.56, "principal_refractive_indices": [2.394, 2.501, 2.781], "birefringence": 0.387, "reflectance_below_the_gap": 0.193, "electronic_polarisability_Å3_per_formula_unit": 12.9, "electronic_permittivity_tensor": [[7.74, 0, 0], [0, 6.26, 0], [0, 0, 5.73]], "born_charges_e": [{"site": "Hf", "mean": 5.16, "tensor": [[6.31, 0, 0], [0, 5.29, 0], [0, 0, 3.89]]}, {"site": "N", "mean": -3.9, "tensor": [[-4.44, 0, 0], [0, -4.95, 0], [0, 0, -2.3]]}, {"site": "S", "mean": -2.53, "tensor": [[-3.74, 0, 0], [0, -0.69, 0], [0, 0, -3.18]]}]}, "ground_state": {"method": "r²SCAN", "program": "dft", "energy_above_hull_meV_per_atom": 44, "magnetic_order": "none"}, "notes_on_the_results": {"notes": ["The remaining notes are on the crystal's structure and ground state.", "The crystal lies 44 meV per atom above another structure of this formula, one built by analogy with a form of Zr₂N₂S, in space group P6_3/mmc."]}, "run_times": {"this_property": ["HSE06 single point (5 atoms, 64 k-points): 10 s on 16 vCPUs (AMD EPYC).", "HSE06 DFPT permittivity and Born charges with their ground state (5 atoms, 64 k-points): 6.9 min on 16 vCPUs (AMD EPYC).", "HSE06 DFPT permittivity and Born charges with their ground state (5 atoms, 243 k-points, 400-point k-mesh for the field's response in a reduced basis, 1,792-point k-mesh for the sum of the electric susceptibility, 4×4×4 k-mesh for the exact exchange in that response): 14 min on 32 vCPUs (AMD EPYC).", "Together these used 9.5 vCPU-hours."]}}